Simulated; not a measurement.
{"formula": "Pd3In", "space_group": "Pm-3m", "property": "surface energy and work function", "of": {"face": "(1 1 0)", "terminations": ["PdIn, with 2 Pd at 1.41 Å beneath it as cut", "2 Pd, with PdIn at 1.41 Å beneath it as cut"]}, "method": {"name": "r²SCAN on a slab", "program": "dft", "known_error": "In our r²SCAN tests, work functions were 0.2 eV too low on average and up to 0.7 (37 faces of 16 crystals), and five elements' mean surface energies within 21% of measurement; compounds' are untested."}, "notes": ["The surface stress is rough: in our test on one face of a metal, it went from 0.8 to 1.9 N/m with the mesh and the thickness.", "The cut breaks 26.5 Pd–In (2.83 Å) and 26.5 Pd–Pd (2.83 Å) bonds per nm², for the two new faces together.", "The slab's two sides differ, so its energy and stress are their means, and any pair of numbers is in the order of the terminations.", "The slab is bare and stoichiometric. A learned potential (PET-OMat) chose its cut and starting positions, from which r²SCAN relaxed it, with its middle held. A reconstruction may have been missed, and no other thickness was tried.", "The remaining notes are on the crystal's structure and ground state.", "A real form can lie above another if it is made at high pressure or temperature. DFT can also misrank two forms, as r²SCAN puts rutile above anatase, and hcp Co above bcc."], "caution": "The crystal's structure or ground state is in some doubt; see the notes after the results.", "values": {"mean_surface_energy_J_per_m2": 1.47, "work_function_eV": [4.43, 4.49], "mean_tensile_surface_stress_averaged_over_directions_N_per_m": 1.1, "outer_atoms_move_out_from_slab_middle_A": [{"Pd": -0.11, "In": -0.09}, {"Pd": -0.14}]}, "structure": {"cell": {"a": 3.999}, "sites": [["Pd", "3c", 0, 0.5, 0.5], ["In", "1a", 0, 0, 0]], "relaxed_in": "r²SCAN", "starting_structure": "a calculated one from the Materials Project", "slab": {"atoms": 24, "thickness_A": 17.0, "surface_cell": {"a": 4.0, "b": 5.66, "gamma": 90.0}}}, "ground_state": {"method": "r²SCAN", "program": "dft", "energy_above_hull_meV_per_atom": 30, "magnetic_order": "none"}, "notes_on_the_results": {"notes": ["Another cut of this face gives 1.45 J/m².", "The remaining notes are on the crystal's structure and ground state.", "The crystal lies 30 meV per atom above another structure of this formula, one from the Materials Project in space group I4/mmm."]}, "run_times": {"this_property": ["The learned potential PET-OMat, first guess at the structure, which DFT may not use (4 atoms): 8 s on 4 vCPUs (AMD EPYC).", "The learned potential PET-OMat, screening and relaxations of candidate slabs, 3 runs (at most 112 atoms): from 27 s (1 face) to 62 s (8 faces) on 16 vCPUs (AMD EPYC), summing to 2.1 min.", "r²SCAN relaxation in a fixed cell, 4 runs (cell with vacuum, 4 steps): from 46 s (16 atoms, 100 k-points) to 6.0 min (48 atoms, 35 k-points) on 16 vCPUs, summing to 14 min.", "r²SCAN single point, 3 runs (cell with vacuum): from 16 s (28 atoms, 100 k-points) to 1.7 min (48 atoms, 70 k-points) on 16 vCPUs (AMD EPYC), summing to 2.8 min.", "r²SCAN single point, 5 runs: from 18 s (4 atoms, 3,332 k-points) to 2.9 min (16 atoms, 196 k-points, cell with vacuum) on 4 vCPUs (Intel Xeon), summing to 7.6 min.", "Together these used 5.5 vCPU-hours.", "These runs were for 4 cuts of its faces together."]}}